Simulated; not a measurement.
{"formula": "ZrP2S6", "space_group": "Fdd2", "property": "phonon spectrum", "method": {"name": "harmonic phonons by finite displacements in r²SCAN+rVV10", "program": "Our DFT code for the forces and phonopy 4.13 for the interpolation, with our own scripts for the force constants and sums", "known_error": "In our tests of r²SCAN, 11 of 136 crystals with a measured structure had an imaginary mode, and in 7 crystals whose lowest mode was at 20i to 73i cm⁻¹, VASP's lay within 9 cm⁻¹ of it."}, "notes": ["The LO–TO splitting is from Born charges and ε∞ found by perturbation theory in our DFT code with r²SCAN.", "The zone's boundary is listed only where a wave doubles the cell.", "A negative frequency is an imaginary one.", "Wavevectors q are in the reciprocal axes of the conventional cell. After ≡ comes the shortest equivalent one.", "The remaining notes are on the crystal's structure and ground state.", "The gap in r²SCAN+rVV10 is typically 20 to 30% too narrow, by our tests."], "caution": "Some of these results are doubtful; see the notes after them.", "values": {"has_imaginary_modes": null, "highest_frequency_cm-1": 619, "optical_frequencies_at_gamma_cm-1": [27, 47, 67, 72, 79, 84, 85, 87, 123, 123, 128, 129, 132, 149, 150, 156, 157, 185, 188, 197, 210, 213, 213, 233, 236, 253, 266, 277, 278, 284, 291, 293, 296, 315, 316, 328, 332, 389, 392, 447, 448, 553, 562, 570, 570, 580, 594, 595, 600, 600, 619], "frequencies_at_zone_boundary_cm-1": {"q = (0, 0, 1)": [-4, -4, 38, 38, 63, 63, 67, 67, 86, 86, 94, 94, 126, 126, 133, 133, 153, 153, 159, 159, 188, 188, 204, 204, 212, 212, 234, 234, 268, 268, 272, 272, 292, 292, 308, 308, 317, 317, 331, 331, 394, 394, 448, 448, 560, 560, 570, 570, 592, 592, 601, 601, 618, 618], "q = (1/2, 1/2, 1/2)": [15, 35, 51, 52, 59, 66, 72, 78, 88, 94, 99, 113, 114, 119, 124, 129, 135, 152, 156, 162, 181, 184, 201, 211, 214, 219, 236, 238, 255, 264, 270, 276, 282, 293, 293, 316, 319, 325, 329, 332, 390, 391, 449, 452, 555, 559, 574, 577, 587, 591, 597, 601, 604, 608], "q = (1, 0, 0) ≡ (0, 1, 1)": [24, 24, 51, 51, 55, 55, 71, 71, 103, 103, 111, 111, 114, 114, 127, 127, 139, 139, 160, 160, 180, 180, 213, 213, 219, 219, 236, 236, 260, 260, 266, 266, 280, 280, 316, 316, 328, 328, 330, 330, 392, 392, 451, 451, 558, 558, 570, 570, 592, 592, 602, 602, 608, 608], "q = (0, 1, 0)": [40, 40, 49, 49, 60, 60, 78, 78, 84, 84, 113, 113, 116, 116, 124, 124, 143, 143, 158, 158, 180, 180, 212, 212, 219, 219, 236, 236, 259, 259, 268, 268, 280, 280, 315, 315, 326, 326, 330, 330, 392, 392, 451, 451, 556, 556, 575, 575, 590, 590, 602, 602, 608, 608]}, "dispersion_cm-1": {"(ζ, 0, 0)": {"ζ = 0": [0, 0, 0, 27, 47, 67, 72, 82, 84, 85, 87, 123, 124, 128, 129, 132, 149, 150, 157, 157, 185, 188, 197, 210, 213, 213, 233, 240, 253, 268, 277, 278, 284, 291, 296, 308, 315, 325, 328, 332, 389, 392, 448, 450, 553, 562, 570, 572, 580, 594, 595, 600, 604, 619], "ζ = 1/4": [-3, 19, 27, 42, 54, 67, 74, 82, 82, 87, 89, 118, 122, 124, 127, 131, 147, 152, 154, 159, 185, 186, 197, 207, 216, 216, 234, 241, 253, 267, 274, 277, 283, 287, 304, 310, 316, 324, 330, 330, 389, 392, 449, 450, 553, 561, 572, 574, 580, 593, 594, 602, 604, 615], "ζ = 1/2*": [11, 38, 42, 58, 65, 71, 76, 80, 82, 92, 93, 112, 118, 119, 122, 132, 138, 148, 156, 161, 182, 184, 200, 207, 219, 219, 235, 242, 254, 264, 271, 272, 278, 286, 311, 314, 318, 318, 331, 332, 390, 390, 450, 450, 553, 560, 573, 574, 584, 594, 595, 605, 605, 606], "ζ = 1": [24, 24, 51, 51, 55, 55, 71, 71, 103, 103, 111, 111, 114, 114, 127, 127, 139, 139, 160, 160, 180, 180, 213, 213, 219, 219, 236, 236, 260, 260, 266, 266, 280, 280, 316, 316, 328, 328, 330, 330, 392, 392, 451, 451, 558, 558, 570, 570, 592, 592, 602, 602, 608, 608]}, "(0, ζ, 0)": {"ζ = 0": [0, 0, 0, 27, 47, 67, 72, 79, 84, 85, 87, 123, 123, 128, 132, 134, 149, 150, 156, 157, 185, 188, 197, 210, 213, 213, 235, 236, 253, 266, 277, 281, 284, 293, 296, 315, 316, 328, 332, 332, 389, 392, 447, 451, 553, 562, 570, 578, 580, 594, 595, 600, 605, 619], "ζ = 1/6*": [-11, 9, 22, 30, 49, 67, 72, 78, 81, 84, 90, 115, 127, 129, 130, 135, 150, 150, 156, 157, 185, 187, 198, 209, 214, 214, 235, 236, 253, 266, 277, 281, 284, 289, 302, 315, 316, 328, 331, 332, 389, 392, 448, 451, 554, 562, 571, 578, 580, 594, 595, 600, 605, 618], "ζ = 1/2*": [21, 26, 39, 55, 63, 65, 66, 75, 76, 82, 96, 103, 123, 125, 132, 134, 145, 150, 154, 158, 181, 184, 205, 207, 218, 219, 233, 235, 254, 264, 273, 277, 283, 283, 315, 315, 316, 327, 329, 333, 390, 392, 449, 451, 554, 560, 572, 577, 583, 596, 598, 600, 606, 613], "ζ = 1": [40, 40, 49, 49, 60, 60, 78, 78, 84, 84, 113, 113, 116, 116, 124, 124, 143, 143, 158, 158, 180, 180, 212, 212, 219, 219, 236, 236, 259, 259, 268, 268, 280, 280, 315, 315, 326, 326, 330, 330, 392, 392, 451, 451, 556, 556, 575, 575, 590, 590, 602, 602, 608, 608]}, "(0, 0, ζ)": {"ζ = 0": [0, 0, 0, 27, 47, 67, 72, 79, 84, 85, 87, 123, 123, 128, 129, 132, 149, 150, 156, 162, 188, 189, 197, 210, 213, 213, 233, 236, 263, 266, 277, 278, 291, 293, 296, 315, 316, 318, 328, 332, 392, 395, 447, 448, 559, 562, 570, 570, 590, 595, 600, 600, 618, 619], "ζ = 1/2*": [-4, 6, 30, 35, 44, 67, 70, 79, 82, 87, 87, 107, 124, 128, 132, 133, 150, 154, 155, 161, 188, 189, 199, 208, 212, 213, 233, 235, 264, 268, 274, 276, 292, 293, 300, 315, 316, 316, 330, 331, 393, 395, 447, 448, 559, 562, 570, 570, 591, 594, 601, 601, 618, 619], "ζ = 3/4*": [-6, 5, 34, 42, 50, 67, 68, 73, 84, 87, 90, 99, 125, 127, 133, 134, 152, 154, 157, 160, 188, 188, 202, 207, 212, 212, 233, 234, 266, 270, 271, 274, 292, 293, 304, 311, 316, 317, 331, 331, 393, 394, 447, 448, 560, 561, 570, 570, 591, 593, 601, 601, 618, 618], "ζ = 1": [-4, -4, 38, 38, 63, 63, 67, 67, 86, 86, 94, 94, 126, 126, 133, 133, 153, 153, 159, 159, 188, 188, 204, 204, 212, 212, 234, 234, 268, 268, 272, 272, 292, 292, 308, 308, 317, 317, 331, 331, 394, 394, 448, 448, 560, 560, 570, 570, 592, 592, 601, 601, 618, 618]}}, "density_of_states": {"bin_width_cm-1": 40, "percent_of_modes": [4, 11, 9, 12, 5, 11, 8, 9, 6, 4, 0, 4, 0, 3, 10, 6], "percent_imaginary": 0.1}, "mean_frequency_cm-1": null, "zero_point_energy_meV_per_atom": null, "vibrational_entropy_J_per_K_mol_atoms": null, "isochoric_heat_capacity_J_per_K_mol_atoms": null}, "structure": {"cell": {"a": 7.651, "b": 11.427, "c": 21.806}, "sites": [["Zr", "8a", 0, 0, 0], ["P", "16b", 0.1116, 0.062, 0.1613], ["S", "16b", 0.0148, 0.2229, 0.9844], ["S", "16b", 0.006, 0.224, 0.1696], ["S", "16b", 0.0116, 0.2762, 0.3316]], "relaxed_in": "r²SCAN+rVV10", "starting_structure": "a guess, made by putting other elements into another crystal's structure, and relaxing or resizing it with learned potentials"}, "ground_state": {"method": "r²SCAN+rVV10", "program": "our DFT code", "energy_above_hull_meV_per_atom": 16, "magnetic_order": "none"}, "notes_on_the_results": {"notes": ["The force constants are from frozen waves at 5 distinct wavevectors, on a superlattice that is at least 13 Å across. One more wave was calculated, where the interpolation was imaginary. 2 further waves were calculated apart, and the interpolation doesn't use them.", "It isn't settled whether any mode is imaginary. The lowest calculated mode is 5i cm⁻¹ at q = (0, 0, 2/3). That mode's stiffness is within the calculation's noise of zero. It has 59% of its kinetic energy on S, 25% on Zr and 16% on P, and moves the atoms mostly along a. S moves furthest.", "The optical frequencies at Γ are without the shift of the longitudinal modes, which takes none above the highest.", "The sums over the modes don't count as values, since they need every mode to be real, which is in doubt. With every imaginary mode taken as a real one of the same size, the sums over the zone give a mean frequency of 272 cm⁻¹, a zero-point energy of 50.6 meV per atom, and at 298 K an entropy of 27.5 and a heat capacity of 20.9 J/(K·mol of atoms). The lowest gap in the spectrum runs from 162 to 179 cm⁻¹.", "The dispersion's lines are in the reciprocal axes of the conventional cell, and run from Γ up to the wave that doubles the primitive cell. A point with * is interpolated, which is least sure for the lowest branches, and can make a real mode imaginary. At ζ = 0 the longitudinal modes have their shift for that direction. A mode with * that lies below the lowest calculated one may be the interpolation's own error. Here the interpolation may well make the lowest modes too soft.", "The remaining notes are on the crystal's structure and ground state.", "The crystal lies 16 meV per atom above another structure of this formula, one from the Materials Project in space group P4_2/m."]}, "run_times": {"this_property": ["Our DFT code, r²SCAN+rVV10 single point, 183 runs: from 11 s (18 atoms, 72 k-points) to 3.3 min (144 atoms, 12 k-points) on 16 vCPUs, summing to 2.2 h.", "Our DFT code, r²SCAN+rVV10 single point (18 atoms, 63 k-points): 33 s on 4 vCPUs (AMD EPYC).", "Our DFT code, r²SCAN DFPT permittivity and Born charges with their ground state (18 atoms, 32 k-points, further k-points of its own for the field's response): 24 s on 16 vCPUs (AMD EPYC).", "phonopy, phonon spectrum and thermal properties from given force constants (18 atoms): 10 s on 4 vCPUs (Intel Xeon).", "phonopy, phonon density of states from given force constants (18 atoms): 4 s on 4 vCPUs (Intel Xeon).", "phonopy, phonon dispersion from given force constants (18 atoms): 2 s on 4 vCPUs (Intel Xeon).", "Together these used 36 vCPU-hours."]}}